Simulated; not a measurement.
{"material": "amorphous As₂₄Sb₂₁Ge₉Se₄₆", "family": "infrared chalcogenide glasses", "design": {"base": "Se", "second": "As", "second_percent": 24, "third": "Ge", "third_percent": 9, "fourth": "Sb", "fourth_percent": 21}, "nominal_atomic_percent": {"As": 24.0, "Ge": 9.0, "Sb": 21.0, "Se": 46.0}, "method": "One cell of this glass, which learned potentials quenched from the melt and DFT then relaxed. One cell's values scatter about the glass's. The melts were cooled under a load, which was chosen to bring six trial glasses near their measured densities. So fast a quench leaves more disorder than a real glass has, and the composition may really crystallise or unmix. VASP then calculated the cells in r²SCAN+rVV10 at one k-point, without spin. A cell counts as relaxed if no force is over 0.15 eV/Å. A learned potential proposes how the ions follow a strain or a field, and directions in which it slides are pinned. That can leave one cell's modulus a fifth too high. The moduli are Voigt's averages, an upper bound. Neighbours are counted within 0.4 Å of the sum of their covalent radii but not across four-membered rings, and their means are over the atoms. The mean bond length averages each kind of bond's median. The formation energy is from the elements' crystals and molecules, whose runs had their own cutoff and k-meshes, with no correction. The electrons' responses are plain r²SCAN's. The spectrum is of independent electrons on a finer mesh, with the empty bands raised by HSE06's shift. Tauc's line is fitted where α is 100,000 to 400,000 per cm. The index is at 1550 nm, from that spectrum alone. The index leaves out the defects' absorption, below the Tauc gap or under 0.25 eV in r²SCAN. A nearly gapless cell's index can be a fifth from the others'.", "check_against_measurements": {"summary": "Against measurements on chalcogenide films and glasses, this method's mean error, and its root-mean-square error in a change, were: density 3% low and 4% (32 cases, and 1 with no value); Young's modulus 14% low and 20% (32 cases); index 7% high and 11% (18 cases); dielectric constant κ 4% high and 24% (8 cases, and 2 with no value); Tauc gap 22% low and 29% (27 cases). Over amorphous materials of all sorts, they were 1% high and 2% for 50 bond lengths, and 1% high and 13% for 53 coordination numbers. Between like materials the Tauc gap did no better than predicting no change. There were too few cases to judge dielectric constant κ. No formation energy or thermal conductivity was compared.", "properties": {"density": {"bar": "met", "least_change_taken_as_resolved": "10%"}, "Young's modulus": {"bar": "missed, with an error in a change of 20%, against a bar of 13% and 44% for predicting no change", "least_change_taken_as_resolved": "22%"}, "refractive index": {"bar": "missed, with an error in a change of 11%, against a bar of 3.5% and 22% for predicting no change", "least_change_taken_as_resolved": "13%"}, "mean bond length": {"bar": "missed, with an error in a change of 2.7% among films, against a bar of 2% and 22% for predicting no change", "least_change_taken_as_resolved": "4%"}, "mean coordination number": {"bar": "missed, with an error in a change of 13% (15% among films), against a bar of 10% and 69% for predicting no change", "least_change_taken_as_resolved": "17%"}}, "failed": {"Tauc gap, between like materials": "an error in a change of 29%, against a bar of 9% and 24% for predicting no change"}}, "atoms_in_the_cell": {"As": 25, "Ge": 9, "Sb": 21, "Se": 47}, "density_g_per_cm3": 4.894, "youngs_modulus_gpa": 22.652, "mean_coordination": 2.706, "mean_bond_length_angstrom": 2.536, "formation_energy_ev_per_atom": -0.094, "static_dielectric_constant": 15.206, "refractive_index": 3.287, "tauc_gap_ev": 1.108, "bulk_modulus_gpa": 17.953, "shear_modulus_gpa": 8.782, "electronic_dielectric_constant": 9.776, "hse06_gap_between_levels_at_gamma_ev": 1.0, "failures": [], "structure_from_the_learned_potential": {"cubic_cell_side_angstrom": 14.354, "positions_angstrom": {"As": [[2.03, 0.575, 2.316], [0.415, 8.586, 12.672], [0.149, 7.392, 6.99], [0.8, 5.881, 10.349], [0.3, 5.125, 8.004], [10.183, 13.104, 3.199], [13.5, 8.344, 9.02], [11.765, 5.298, 2.224], [11.066, 8.549, 11.6], [9.314, 9.57, 12.971], [7.098, 1.521, 13.96], [8.064, 9.815, 10.842], [4.983, 11.928, 10.262], [2.533, 13.013, 3.744], [4.41, 0.759, 1.908], [12.394, 4.485, 8.879], [9.198, 11.643, 9.587], [6.21, 13.55, 4.379], [7.643, 12.621, 6.129], [1.396, 2.882, 0.016], [1.14, 2.86, 2.474], [7.903, 3.526, 12.921], [1.381, 9.201, 0.521], [9.949, 13.277, 5.65], [14.142, 5.896, 2.573]], "Ge": [[0.435, 11.835, 3.453], [0.872, 13.809, 0.478], [4.077, 1.479, 6.585], [1.265, 9.45, 9.593], [7.946, 13.987, 2.582], [2.579, 2.469, 9.769], [3.948, 9.362, 7.993], [8.91, 13.522, 13.268], [8.317, 13.547, 10.824]], "Sb": [[7.597, 4.16, 9.207], [6.041, 6.839, 2.52], [6.804, 5.563, 14.346], [4.422, 1.828, 13.8], [13.718, 8.543, 2.176], [11.572, 11.299, 10.8], [14.338, 5.279, 14.252], [3.635, 3.65, 3.157], [7.745, 10.228, 4.977], [10.156, 7.519, 1.728], [10.657, 3.37, 3.976], [4.56, 8.803, 13.784], [1.317, 13.886, 8.896], [10.621, 6.468, 8.598], [4.125, 12.439, 1.611], [11.68, 9.744, 5.761], [11.426, 1.481, 11.416], [13.631, 0.822, 4.809], [11.994, 1.563, 7.071], [3.588, 5.599, 6.293], [7.19, 6.811, 6.596]], "Se": [[12.517, 3.814, 5.761], [2.75, 7.206, 0.518], [9.533, 10.769, 3.161], [5.872, 10.68, 8.385], [9.274, 1.201, 9.992], [8.437, 6.63, 3.477], [12.725, 13.841, 10.551], [7.405, 12.684, 0.628], [0.861, 9.566, 4.067], [0.743, 10.723, 11.533], [9.33, 6.429, 13.972], [4.363, 8.254, 5.975], [13.035, 5.08, 11.171], [11.911, 1.404, 2.892], [6.359, 6.467, 9.017], [2.626, 0.416, 10.957], [2.004, 10.741, 7.745], [6.347, 10.98, 12.04], [12.521, 8.744, 13.474], [5.854, 7.028, 12.449], [10.555, 11.674, 13.33], [13.664, 12.24, 1.355], [7.766, 1.941, 1.881], [2.653, 12.644, 13.808], [13.359, 12.604, 5.176], [6.192, 9.181, 1.455], [14.056, 1.214, 13.813], [4.257, 4.269, 0.319], [6.113, 14.035, 10.104], [11.991, 4.151, 0.166], [0.674, 2.01, 8.393], [2.463, 2.847, 5.524], [4.549, 2.85, 8.489], [9.598, 1.276, 6.044], [9.351, 9.321, 6.843], [12.748, 10.439, 8.126], [9.301, 5.171, 6.767], [9.573, 5.079, 10.605], [2.782, 6.054, 3.863], [10.547, 0.802, 13.813], [12.361, 7.196, 5.888], [3.207, 8.053, 9.858], [3.366, 13.669, 7.19], [6.164, 3.421, 11.35], [6.116, 1.435, 5.316], [2.486, 4.359, 11.184], [5.945, 4.746, 5.54]]}}, "structure_relaxed_by_dft": {"cubic_cell_side_angstrom": 14.397, "positions_angstrom": {"As": [[1.949, 0.569, 2.734], [0.464, 8.523, 12.842], [0.034, 7.451, 6.99], [0.811, 5.866, 10.329], [0.177, 5.163, 7.995], [10.245, 13.192, 3.278], [13.523, 8.465, 9.033], [11.757, 5.405, 2.287], [11.107, 8.526, 11.603], [9.42, 9.532, 13.043], [6.987, 1.492, 14.023], [8.148, 9.803, 10.897], [5.049, 11.89, 10.372], [2.957, 11.272, 3.191], [4.282, 0.636, 2.008], [12.351, 4.522, 8.973], [9.324, 11.621, 9.674], [6.226, 13.602, 4.336], [7.618, 12.771, 6.167], [1.345, 2.978, 14.325], [1.23, 2.894, 2.379], [7.779, 3.501, 12.963], [1.396, 9.365, 0.658], [9.983, 13.335, 5.708], [14.163, 5.967, 2.635]], "Ge": [[0.654, 11.848, 3.46], [0.783, 14.044, 0.757], [4.126, 1.501, 6.455], [1.327, 9.428, 9.635], [8.01, 14.085, 2.581], [2.578, 2.408, 9.644], [4.022, 9.339, 7.993], [9.085, 13.48, 13.309], [8.434, 13.552, 10.892]], "Sb": [[7.553, 4.072, 9.207], [6.116, 7.052, 2.577], [6.717, 5.556, 0.042], [4.283, 1.807, 13.963], [13.662, 8.554, 2.124], [11.729, 11.28, 10.851], [14.354, 5.373, 14.358], [3.697, 3.714, 3.022], [7.739, 10.346, 5.1], [10.144, 7.616, 1.62], [10.643, 3.316, 3.934], [4.648, 8.975, 13.892], [1.325, 13.891, 8.627], [10.514, 6.478, 8.75], [4.079, 12.438, 1.174], [11.727, 9.879, 5.768], [11.483, 1.539, 11.498], [13.793, 1.029, 4.873], [12.011, 1.653, 7.124], [3.644, 5.561, 6.253], [7.193, 6.827, 6.65]], "Se": [[12.423, 3.891, 5.759], [2.857, 7.441, 0.712], [9.484, 10.875, 3.244], [5.958, 10.632, 8.508], [9.306, 1.217, 10.091], [8.506, 6.851, 3.531], [12.732, 13.889, 10.67], [7.546, 12.74, 0.623], [0.114, 9.622, 4.346], [1.038, 10.615, 11.659], [9.276, 6.352, 14.031], [4.433, 8.296, 5.953], [13.095, 5.101, 11.221], [12.01, 1.365, 2.927], [6.309, 6.382, 9.046], [2.619, 0.323, 10.758], [2.101, 10.763, 7.817], [6.477, 11.016, 12.15], [12.57, 8.743, 13.52], [5.811, 7.065, 12.573], [10.726, 11.681, 13.39], [13.64, 12.388, 1.56], [7.759, 1.993, 1.856], [2.343, 12.97, 13.732], [13.885, 12.872, 5.331], [6.453, 9.302, 1.368], [13.987, 1.334, 13.971], [4.164, 4.336, 0.223], [6.178, 14.004, 10.235], [11.999, 4.301, 0.2], [0.681, 2.01, 8.262], [2.558, 2.987, 5.457], [4.578, 2.81, 8.408], [9.638, 1.309, 6.063], [9.342, 9.342, 6.897], [12.872, 10.588, 8.087], [9.269, 5.148, 6.874], [9.49, 4.978, 10.682], [2.853, 6.104, 3.827], [10.568, 0.836, 13.873], [12.216, 7.291, 6.016], [3.199, 7.923, 9.74], [3.337, 13.73, 6.856], [6.077, 3.348, 11.356], [6.165, 1.486, 5.187], [2.517, 4.319, 11.051], [6.012, 4.768, 5.466]]}}, "run_times": ["melt and quench on a learned NEP in LAMMPS, and an anneal on PET-MAD-S 1.6, 6 runs (98 to 102 atoms): 1,032 to 1,135 s each on 4 vCPUs (AMD EPYC).", "r²SCAN+rVV10 relaxation in VASP, 6 runs (98 to 102 atoms): 494 to 1,409 s each on 16 vCPUs (AMD EPYC, Intel Xeon).", "r²SCAN response to a field in VASP, 4 runs (98 to 102 atoms): 1,172 to 2,869 s each on 16 vCPUs (AMD EPYC, Intel Xeon).", "r²SCAN+rVV10 force constants in VASP, 4 runs (98 to 102 atoms): 433 to 786 s each on 16 vCPUs (AMD EPYC).", "r²SCAN+rVV10 elastic constants in VASP, 6 runs (98 to 102 atoms): 1,049 to 1,872 s each on 16 vCPUs (AMD EPYC).", "HSE06 levels in VASP, 4 runs (98 to 102 atoms): 179 to 285 s each on 16 vCPUs (AMD EPYC, Intel Xeon).", "r²SCAN optical spectrum in VASP, 4 runs (98 to 102 atoms): 582 to 796 s each on 16 vCPUs (AMD EPYC)."]}